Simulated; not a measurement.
{"property": "binding of a point defect to a dislocation", "host": "Si", "host_structure": "diamond-cubic", "dislocation": "90° Shockley partial", "burgers_vector": "1/6⟨112⟩, 2.22 Å long", "line": "⟨110⟩", "glide_plane": "{111}", "form": "glide set, with the single-period reconstruction, which in r²SCAN lies 0.06 eV/Å above the lowest form found", "defect": "Fe in place of Si", "series": ["Substitutes for Si, and its vacancy, at the 90° Shockley partial (single period) in Si, by defect", "Fe in place of Si at the dislocations of Si, by dislocation", "Substitutional Fe at the 90° Shockley partial (single period) in diamond-cubic elements, by host"], "definition": "The defect's energy in the perfect crystal less that at its best place found at the core, each over the same cell without it, so that a positive value means attraction. The defect is defined by the atoms added and removed, and may take any shape. The main value has the Fermi level at the middle of each method's own gap, and on each side the charge that HSE06 makes stable there, among those found. The cores' own bands keep their filling.", "cell": "A periodic cell of 576 atoms, 15.4 Å long along the line, has two straight dislocations of opposite sign, joined by a ribbon of intrinsic stacking fault. Each lies 19 Å from the nearest other, and the cell was strained to cancel its mean stress, except along the line. One dislocation takes the defect.", "method": "Plane-wave PAW DFT in our DFT code, at 0 K, with no vibrations or spin–orbit coupling. Every run has a cutoff of 330 eV (the middle of its fade, and below the program's default for many elements) and Gaussian smearing of 0.01 eV. r²SCAN relaxed the structures, at its own lattice. The values in HSE06 and a dielectric-dependent r²SCAN hybrid (8.5% exact exchange, which is 1/ε∞ in r²SCAN) are single points on those. Each supercell's energy follows our DFT code's search for lower electronic states, magnetic ones included. The reference is a perfect supercell of 576 atoms with the same length along the line. Forces are under 0.02 eV/Å, at the k-point (¼, ¼, ¼). Charged cells have Kumagai and Oba's correction, with r²SCAN's static permittivity (a mean of 11.7), and the two cells are aligned by the potential at the atoms farthest from the cores. A charge counts only where our own test finds its carriers bound to the defect, and not spread through the cell or along a core. A carrier that only a hybrid's own relaxation would trap is missed.", "search": "At the core the learned potential PET-OMat made 64 relaxations, from unlike sites and from random leaps. At each charge of the main search another learned potential relaxed 44 starts. DFT relaxed 19 structures: the lowest of those and some sites picked for their strain or bonding, and at other charges its own lowest and some with a bond opened. The perfect crystal was searched likewise, with 10 in DFT.", "known_errors": "This kind of calculation missed its small check against measurements. In Si, r²SCAN binds neutral O 44% and neutral B 90% more strongly than measured, and neutral Au 53% more weakly, though measurements average over sites. A weaker check of sites, mostly against images of nitride alloys, passed with 9 of 10: in eight cases in GaN, AlN and diamond (four from one experiment) r²SCAN puts the solute on the observed side of the core, as its size alone would, and in GaN it picks the dislocation that gathers more Al, but not the one that gathers more Mg. Binding energies in other hosts, and the charge levels, are unchecked. In 15 repeats, a cell with 1.8 times the atoms changed r²SCAN's binding by 0.025 eV (3%) on average, and by up to 0.08 eV (20%) for a charged dopant in GaAs. In 5, a longer line changed it by 0.016 eV (1%) on average. In 29 random cases, two searches from different seeds, one twice as wide and neither with exchanges of atoms, gave main values within 0.05 eV in 25. For a vacancy and an interstitial in SiC they differed by 0.6 and 0.7 eV (19 and 66%). In 6 cases the energy at some charge differed by over 0.1 eV, so the other charges and the levels are less sure. On 67 bindings in 14 semiconductors, r²SCAN in VASP differed by 0.024 eV (2%) on average, and at most by 0.18 eV (43%), for Cu in InP. That leaves out five in which VASP ended in another spin state, and those in which it gave no value. In 58 tests of r²SCAN, PBEsol and RPBE on small cells, these settings gave forces within 0.5% of those at 600 eV with the default cores.", "doubts": ["Some of these results are doubtful; see the notes after them."], "charge": {"at_the_core": 0, "in_the_perfect_crystal": -1}, "binding_energy_eV": {"r²SCAN": 1.36, "HSE06": 1.3}, "by_charge": {"+2": {"r²SCAN at the core": "leaves holes in a band", "r²SCAN in the perfect crystal": "4 Si at 2.38 Å, 2.0 μB, and metastable, as freeing carriers to a band gains 0.13 eV"}, "+1": {"r²SCAN at the core": "not calculated"}, "−1": {"r²SCAN at the core": "4 Si at 2.32–2.38 Å, 3.0 μB", "r²SCAN in the perfect crystal": "4 Si at 2.37 Å, 5.0 μB", "binding_eV": {"r²SCAN": 1.26}}, "−2": {"r²SCAN at the core": "4 Si at 2.25–2.34 Å, 2.0 μB, but not stable while the clean core is neutral, so the core itself may hold these carriers", "r²SCAN in the perfect crystal": "leaves electrons in a band"}}, "charge_levels": {"about": "Transitions between the charges that count, in eV above the perfect crystal's valence edge, so with no shallow, hydrogen-like ones. HSE06 has only the charges that r²SCAN makes stable in or near its gap, at the core or in the crystal. The core's are given only within the window in which the clean core stays neutral, as judged by the clean array's bands and by opening a bond to trap two carriers.", "HSE06": {"crystal's_gap": 1.15, "in_the_perfect_crystal": {"+1/0": 0.11, "0/−1": 0.4}, "window": [0.1, 0.98], "at_the_core": {"0/−1": 0.65}, "binding_eV_with_the_Fermi_level_at_the_window's_ends": [1.46]}}, "by_place": {"about": "r²SCAN's binding at each unlike place that it relaxed, with the charge 0 there and in the perfect crystal.", "columns": ["x from the core's middle (Å)", "y", "the clean site's volume (% over the crystal's)", "nearest atoms", "binding (eV)"], "rows": [[0.9, -0.5, -1.2, "4 Si at 2.33–2.39 Å, with 2 μB, for 4 in the crystal"], [-0.7, -0.5, 0.0, "4 Si at 2.31–2.40 Å, with 2 μB, for 4 in the crystal"], [-1.6, 0.2, 1.1, "5 Si at 2.19–2.65 Å, with 2 μB, for 4 in the crystal"], [1.6, 0.4, 0.8, "5 Si at 2.24–2.79 Å"], [0.6, 3.5, 6.3, "4 Si at 2.42–2.45 Å"], [-0.4, -3.7, -6.1, "4 Si at 2.30–2.34 Å"], [-8.3, 9.9, 0.0, "4 Si at 2.37–2.38 Å", "between the dislocations"]]}, "structures_in_r²SCAN": {"about": "Of the main states. Atoms are given in Å from the guest, with z along the line, and at the core y normal to {111}. The crystal's nearest neighbours are 2.36 Å apart. A Löwdin charge depends on its basis, and suits only a comparison of the two places.", "clean_core": {"period_ang": 3.85, "in_7.70_ang_of_line": {"rings_of_3_4_5_or_7_atoms": {"5": 2, "7": 6}, "atoms_without_their_four_usual_neighbours": {}}, "shortest_and_longest_bonds_ang": {"Si–Si": [2.31, 2.45]}, "least_and_greatest_bond_angle_deg": [97, 134]}, "at_the_core": {"ang_from_the_core's_middle": 1.0, "side": "the extra half-plane's (compressed)", "clean_site's_Voronoi_volume_percent_over_the_crystal's": -1.2, "clean_site's_neighbours": {"Si": 4}, "electron's_potential_energy_at_the_clean_site_over_the_far_atoms'_eV": -0.08, "nearest_atoms": "4 Si at 2.33–2.39 Å", "ang_off_its_site": 0.45, "host_atoms_that_moved_over_0.3_bonds": 0, "Lowdin_charge_e": 0.67, "moment_added_to_the_cell_muB": 2.0, "guest's_Hirshfeld_moment_muB": 2.22, "atoms": ["Fe 0.00 0.00 0.00", "Si 0.90 -2.13 -0.27", "Si 1.01 0.79 1.95", "Si -1.86 0.06 1.44", "Si 1.46 0.79 -1.72", "Si -2.72 0.91 -0.61", "Si -1.81 -0.01 -2.68", "Si -1.26 -3.02 -0.39", "Si -2.29 -2.25 1.55", "Si 0.44 -0.02 -3.62", "Si 0.92 3.20 1.72", "Si 1.87 -2.97 1.70", "Si 3.46 0.16 1.84", "Si 1.00 3.17 -2.09", "Si -2.30 -2.28 -2.35", "Si -0.23 4.00 -0.23", "Si 0.32 0.01 4.12", "Si -2.54 3.28 -0.37", "Si 1.92 -3.07 -2.15", "Si 3.72 0.17 -1.99"]}, "in_the_perfect_crystal": {"nearest_atoms": "4 Si at 2.37 Å", "ang_off_its_site": 0.0, "host_atoms_that_moved_over_0.3_bonds": 0, "Lowdin_charge_e": 0.96, "moment_added_to_the_cell_muB": 5.0, "guest's_Hirshfeld_moment_muB": 3.45, "charge_correction_eV": 0.06, "atoms": ["Fe 0.00 0.00 0.00", "Si 1.12 -0.79 -1.93", "Si 1.12 -0.79 1.93", "Si -2.23 -0.79 0.00", "Si 0.00 2.37 0.00", "Si 0.01 -0.01 -3.84", "Si 0.01 -0.01 3.85", "Si -3.34 -0.01 -1.91", "Si -1.10 3.15 -1.91", "Si -3.34 -0.01 1.92", "Si -1.10 3.15 1.92", "Si -2.23 -3.14 0.00", "Si 3.33 -0.01 -1.93", "Si 1.12 -3.14 -1.93", "Si 3.33 -0.01 1.94", "Si 2.21 3.15 0.00", "Si 1.12 -3.14 1.94"]}}, "notes_on_the_results": {"doubts": ["With the guest replaced by Si again, the dislocation relaxed up to 0.42 eV below the clean cell in r²SCAN. In every method such a fall is taken off the binding of each state whose core has changed in that way, which the main one's hasn't. A state that is only about halfway there is unsure by the whole fall, and a level includes any difference between its two charges' falls."]}, "run_times": ["r²SCAN relaxation of the host alone in the dipole's cell, with a search for lower electronic states, in our DFT code (576 atoms): 340 s on 32 vCPUs (AMD EPYC).", "a search of a defect's sites and shapes, with the learned potential PET-OMat, 2 runs (576 atoms): 228 to 263 s each on 16 vCPUs (AMD EPYC).", "r²SCAN relaxation of the defect in the dipole's cell, with a search for lower electronic states, in our DFT code, 19 runs (576 atoms): 62 to 155 s each on one H100.", "relaxations with a learned potential, and not DFT, 9 runs (576 atoms): 4 to 9 s each on one shared H100.", "r²SCAN relaxation of the host after the guest has left, in the dipole's cell, with a search for lower electronic states, in our DFT code, 6 runs (576 atoms): 26 to 51 s each on one H100.", "HSE06 single point of the defect in the dipole's cell, with a search for lower electronic states, in our DFT code, 3 runs (576 atoms): 177 to 384 s each on one H100.", "HSE06 single point of the host alone in the dipole's cell, with a search for lower electronic states, in our DFT code (576 atoms): 47 s on one H200.", "r²SCAN relaxation of carriers that the clean core traps, in the dipole's cell, with a search for lower electronic states, in our DFT code, 2 runs (576 atoms): 328 to 1,663 s each on 32 vCPUs (AMD EPYC).", "dielectric-dependent r²SCAN hybrid single point of the defect in the dipole's cell, with a search for lower electronic states, in our DFT code (576 atoms): 222 s on one H100.", "dielectric-dependent r²SCAN hybrid single point of the host alone in the dipole's cell, with a search for lower electronic states, in our DFT code (576 atoms): 59 s on one H200.", "r²SCAN relaxation of the host alone in the perfect supercell, with a search for lower electronic states, in our DFT code (576 atoms): 321 s on 32 vCPUs (AMD EPYC).", "r²SCAN relaxation of the defect in the perfect supercell, with a search for lower electronic states, in our DFT code, 10 runs (576 atoms): 1,152 to 2,491 s each on 32 vCPUs (AMD EPYC, Intel Xeon).", "HSE06 single point of the defect in the perfect supercell, with a search for lower electronic states, in our DFT code, 4 runs (576 atoms): 175 to 263 s each on one H200.", "HSE06 single point of the host alone in the perfect supercell, with a search for lower electronic states, in our DFT code (576 atoms): 47 s on one H100.", "dielectric-dependent r²SCAN hybrid single point of the defect in the perfect supercell, with a search for lower electronic states, in our DFT code (576 atoms): 203 s on one H200.", "dielectric-dependent r²SCAN hybrid single point of the host alone in the perfect supercell, with a search for lower electronic states, in our DFT code (576 atoms): 56 s on one H200."]}